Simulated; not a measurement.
{"formula": "V4CoRu5", "space_group": "P4/mmm", "property": "magnetic moments under pressure", "method": {"name": "r²SCAN, from cells of slightly less and more volume with the shape and atoms relaxed, at 0 K", "program": "dft", "known_error": "In our tests of r²SCAN on three strongly magnetic metals, the net moment's fall with pressure was within 12% of the measured one in two of them, but three times too small in YFe₂, and in 29 crystals whose d ln m/d ln V was 1 or more, another meta-GGA found no magnetic order in half, and typically differed by a factor of two in the rest."}, "notes": ["The remaining notes are on the crystal's structure and ground state.", "r²SCAN puts the magnetic metals Cr, Fe and Co too low in energy beside many of their compounds, so one that has been made can seem unstable, most of all where that element is among its competing phases.", "r²SCAN can give a metal moments that are too large, or that the real one lacks, and can choose the wrong order."], "caution": "The crystal's structure or ground state is in some doubt; see the notes after the results.", "values": {"log_moment_slope_with_log_volume": 2.83, "hydrostatic_bulk_modulus_GPa": 245}, "structure": {"cell": {"a": 2.992, "c": 14.852}, "sites": [["V", "2g", 0, 0, 0.1921], ["V", "2g", 0, 0, 0.3979], ["Co", "1a", 0, 0, 0], ["Ru", "1d", 0.5, 0.5, 0.5], ["Ru", "2h", 0.5, 0.5, 0.1022], ["Ru", "2h", 0.5, 0.5, 0.3005]], "relaxed_in": "r²SCAN", "starting_structure": "a calculated one from the Alexandria database"}, "ground_state": {"method": "r²SCAN", "program": "dft", "energy_above_hull_meV_per_atom": 30, "magnetic_order": "ferrimagnetic", "kind_of_order_is_decided_in_this_method": false}, "notes_on_the_results": {"notes": ["With 2% less and more volume (steps of 0.02 in ln V), and the shape and atoms relaxed, in the same magnetic order, the pressure changes by +5.14 and −4.65 GPa, which is a bulk modulus of 245 GPa. Each 1% of volume changes a by 0.31% and c by 0.37%.", "The integral of the spin density's size, which is 0.73 μB per atom, changes by −5.50% when squeezed and by +5.83% when stretched, so d ln m/d ln V is 2.83. The net moment changes by +0.043 and −0.035 μB per formula unit.", "The remaining notes are on the crystal's structure and ground state.", "The magnetic order is undecided, since the lowest states are too close to rank with confidence.", "The ground state leaves out spin–orbit coupling, which is strong on Ru, and can change or remove the moments, and with them the order and any gap."]}, "run_times": {"this_property": ["r²SCAN relaxation in a fixed cell, 5 runs (10 atoms, 676 k-points, spin-polarised): from 27 s (2 steps) to 33 s (3 steps) on 16 vCPUs (Intel Xeon), summing to 2.5 min."]}}